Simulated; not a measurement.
{"formula": "NiFeTa4O12", "space_group": "Cmmm", "property": "band gap and magnetic moments under pressure", "method": {"name": "r²SCAN+U (U = 2.4 eV on Ni and 2.5 eV on Fe), from cells of slightly less and more volume with the shape and atoms relaxed, at 0 K", "program": "dft", "known_error": "In our tests of r²SCAN on nine mostly stiff crystals without moments, the gap's dE/d ln V was on average 1.0 eV from the measured one and its dE/dP 7 meV per GPa, though a soft crystal's error per GPa can be many times that, and those tests say nothing of a magnet's slopes."}, "notes": ["The slopes leave out spin–orbit coupling, which can change them.", "The remaining notes are on the crystal's structure and ground state.", "In our tests on oxides, the gap in r²SCAN with a U missed measured ones by 0.5 eV on average, and was about as often too wide as too narrow.", "r²SCAN+U can choose the wrong magnetic order, or give one to a crystal that really has none."], "values": {"gap_slope_with_pressure_meV_per_GPa": -14.1, "gap_slope_with_log_volume_eV": 2.91, "least_direct_gap_slope_with_log_volume_eV": null, "log_moment_slope_with_log_volume": 0.07, "hydrostatic_bulk_modulus_GPa": 207}, "structure": {"cell": {"a": 6.704, "b": 6.733, "c": 9.158}, "sites": [["Ni", "2a", 0, 0, 0], ["Fe", "2c", 0.5, 0, 0.5], ["Ta", "4k", 0, 0, 0.3296], ["Ta", "4l", 0, 0.5, 0.1676], ["O", "4h", 0.189, 0, 0.5], ["O", "4i", 0, 0.3107, 0], ["O", "8n", 0, 0.2935, 0.32], ["O", "8o", 0.2033, 0, 0.1745]], "relaxed_in": "r²SCAN+U (U = 2.4 eV on Ni and 2.5 eV on Fe)", "starting_structure": "a guess, made by putting other elements into another crystal's structure, and relaxing or resizing it with learned potentials"}, "ground_state": {"method": "r²SCAN+U", "program": "dft", "energy_above_hull_meV_per_atom": 1, "band_gap_eV": 2.02, "band_gap_with_spin_orbit_eV": 2.01, "magnetic_order": "antiferromagnetic"}, "notes_on_the_results": {"notes": ["With 2% less and more volume (steps of 0.02 in ln V), and the shape and atoms relaxed, in the same magnetic order, the pressure changes by +4.33 and −3.94 GPa, which is a bulk modulus of 207 GPa. Each 1% of volume changes a by 0.38%, b by 0.38% and c by 0.23%.", "The r²SCAN+U gap changes by −57 meV when squeezed and by +59 meV when stretched, so dE/d ln V is 2.91 eV and dE/dP is −14.1 meV per GPa.", "The least direct gap is given no slope, since the cell folds the bands of a smaller one.", "The integral of the spin density's size, which is 0.33 μB per atom, changes by −0.15% when squeezed and by +0.14% when stretched, so d ln m/d ln V is 0.07."]}, "run_times": {"this_property": ["r²SCAN+U relaxation in a fixed cell, 7 runs (36 atoms, 90 k-points, spin-polarised): from 86 s (2 steps) to 3.8 min (5 steps) on 16 vCPUs (AMD EPYC), summing to 21 min.", "r²SCAN+U single point with band energies, 3 runs (36 atoms, 90 k-points, spin-polarised): from 83 s (bands at 58 k-points) to 1.7 min (bands at 57 k-points) on 16 vCPUs (AMD EPYC), summing to 4.7 min.", "Together these used 6.8 vCPU-hours."]}}